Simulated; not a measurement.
{"material": "amorphous SiO₂/largely crystalline HfO₂ with an oxide layer of 75% V and 25% Lu", "family": "dipole layers between amorphous silica and largely crystalline hafnia", "design": {"dopant": "Lu", "codopant": "V", "share": 75}, "added_cations_1e14_per_cm2": {"Lu": 1.81, "V": 5.44}, "method": "Learned potentials made this structure. NEP89 quenched the two films, and PET-MAD relaxed them, and then, with every mass set to 25 u, melted the middle of the stack at 5000 K, held it at 3200 K for 4.5 ps, cooled it to 1400 K in 9 ps and then to 100 K, and relaxed it. r²SCAN at 500 eV (PAW, Γ point, dipole correction) then relaxed it for up to 12 steps, towards 0.12 eV/Å. Atoms tagged 0 stayed where the potentials put them, and those tagged 2 moved as one body. The undoped stacks' and crystalline oxides' values were calculated beforehand in the DFT code, with the same PAW files. A threshold shift is the vacuum step of a blank, which is the same stack with a layer of HfO₂, less this stack's.", "check_against_measurements": "This method missed its check: for six elements, differences between mean shifts were 0.32 V off, where 0.25 was allowed and predicting no change gives 0.44. That supports a large change's direction, and not its size. The other quantities are unchecked. No measured shift was compared for Lu. No measured shift was compared for V.", "limits": "There is no silicon channel, gate metal or fixed charge, and the layer was put at the interface by hand. The potentials have no explicit long-range electrostatics. PET-MAD's energies favour large dipoles more than r²SCAN's do, so it probably exaggerates differences between layers. The slab's free faces can set its gap. The melt's height is fixed by an assumed volume for each oxide, which the added thickness mostly repeats.", "note": "This is one small glass. Its step scatters from glass to glass by 0.6 to 1.2 V, depending on the layer, so only the mean of many is a prediction. A state's shares are as the DFT code divides it among the atoms, and another division would give other shares.", "zero_of_the_shifts": "The blank only adds HfO₂ to HfO₂, which should shift nothing, yet its vacuum step lies 0.26 ± 0.05 V from that of the stack with no layer, for an unknown cause. So the zero of these shifts is unsure by about that much, and those from the blank were mostly more negative than the measured ones. This layer's mean shift is negative from the blank and positive from the stack with no layer, so the calculation doesn't show which way it moves a threshold.", "threshold_shift_of_all_cells_V": {"mean": -0.112, "standard_error": 0.066, "cells": 127, "mean_from_the_stack_with_no_layer": 0.15}, "r2SCAN": {"vacuum_step_hafnia_less_silica_eV": -0.817, "slab_gap_eV": 2.085, "highest_filled_state_shares": {"O": 0.9, "Si": 0.0, "Hf": 0.03, "V": 0.03, "Lu": 0.04}, "lowest_empty_state_shares": {"O": 0.26, "Si": 0.0, "Hf": 0.02, "V": 0.71, "Lu": 0.01}, "threshold_shift_V": -0.828, "largest_force_left_eV_per_angstrom": 0.068, "dopants": {"Lu": {"effective_coordination_number": 5.21, "oxygen_bond_angstrom": 2.21, "share_of_its_oxygens_on_Si": 0.27, "share_of_its_oxygens_on_Hf": 0.36}, "V": {"effective_coordination_number": 3.79, "oxygen_bond_angstrom": 1.722, "share_of_its_oxygens_on_Si": 0.04, "share_of_its_oxygens_on_Hf": 0.61}}, "Si_O_Si_bridges": 46, "oxygens_on_one_Si": 4, "O_O_bonds": 0}, "structure_from_the_learned_potentials": {"cell_angstrom": [10.5, 10.5, 30.0], "elements": "O O O O O O Si Si Si O O O Si O Si Si Si Si O O O O O Si O O O Si O O Si O O O Si O O O Si O O Si O O O O O Si Si O Si O O O O O Si O O Si O Si O Si Si Si O O Si O O O O Hf Hf O Hf Hf O O Hf O O O Hf O O O O O O O Hf O Hf O O O O O Hf Hf O O O Hf Hf Hf O Hf O Hf O O O Hf O Hf O O O O O Hf O O O O O Hf O O Hf O Hf O O O Hf O O Hf Hf O O O V Lu O Lu O O O O O V V V O O O O V O O V O O O O", "tags": "11001100000011010001100001110101101101101100000100001011100001010101011112222112122221212122212121222122211211112112121221211112221211111111221211111111111111111111111111", "positions_angstrom": [[6.944, 1.677, 16.328], [3.161, 5.416, 10.682], [2.245, 6.961, 6.091], [9.739, 0.756, 5.304], [0.78, 1.078, 11.216], [6.166, 10.422, 10.819], [4.377, 3.445, 6.872], [8.325, 4.834, 6.652], [2.793, 5.748, 7.019], [3.972, 4.904, 6.24], [1.731, 2.239, 8.942], [9.006, 8.667, 5.632], [4.783, 0.348, 11.64], [4.28, 9.58, 12.562], [6.05, 4.673, 8.88], [8.33, 0.597, 12.831], [5.438, 9.182, 6.708], [8.047, 7.608, 6.429], [8.058, 1.578, 7.075], [2.386, 2.994, 11.278], [3.657, 7.92, 10.614], [2.16, 9.079, 7.841], [0.265, 2.458, 6.881], [9.608, 6.411, 8.663], [4.755, 3.789, 8.432], [7.009, 3.844, 9.968], [7.928, 6.369, 15.802], [0.383, 10.038, 11.396], [3.973, 8.956, 6.033], [8.723, 4.361, 11.998], [6.451, 1.424, 6.953], [7.883, 1.861, 11.837], [3.597, 4.25, 13.001], [10.213, 9.863, 7.511], [10.081, 4.762, 11.211], [10.451, 3.449, 10.327], [1.187, 9.284, 5.434], [5.504, 6.037, 9.605], [4.875, 3.194, 13.1], [9.506, 5.06, 7.765], [9.668, 5.996, 10.23], [2.506, 4.498, 11.801], [5.422, 9.258, 8.351], [1.712, 4.614, 7.491], [3.032, 2.526, 6.758], [6.487, 8.022, 6.302], [5.645, 2.652, 6.24], [3.943, 6.518, 9.819], [9.346, 2.083, 6.215], [3.34, 6.514, 8.332], [2.411, 8.58, 6.306], [6.914, 4.845, 7.499], [7.081, 10.291, 13.59], [8.411, 7.38, 8.038], [0.311, 9.405, 9.932], [9.413, 10.071, 12.093], [1.175, 2.392, 10.423], [0.404, 7.352, 8.435], [8.251, 6.157, 5.716], [1.647, 2.975, 7.513], [6.047, 0.08, 6.149], [3.091, 8.472, 12.069], [5.942, 1.275, 8.485], [7.472, 3.424, 11.505], [10.173, 9.781, 5.89], [5.378, 0.04, 9.359], [8.738, 3.546, 5.731], [3.971, 0.405, 10.187], [0.667, 8.96, 8.455], [6.162, 3.818, 12.38], [1.635, 9.215, 12.069], [4.67, 1.685, 12.534], [2.005, 1.74, 20.851], [2.009, 4.521, 23.164], [9.006, 4.515, 23.17], [0.257, 0.379, 22.872], [0.262, 7.104, 24.265], [7.19, 8.134, 20.574], [5.423, 4.282, 20.931], [7.26, 5.63, 22.885], [9.037, 0.205, 19.13], [7.26, 0.381, 22.879], [5.511, 5.961, 24.696], [0.241, 3.101, 22.681], [3.758, 1.851, 24.265], [1.811, 9.45, 20.992], [2.007, 0.711, 24.682], [6.792, 8.97, 16.067], [5.506, 3.149, 24.649], [0.872, 6.601, 19.797], [2.017, 8.404, 24.628], [3.776, 8.353, 22.676], [0.253, 1.853, 24.264], [8.914, 7.01, 20.663], [3.767, 7.106, 24.264], [1.294, 8.815, 15.392], [9.012, 8.402, 24.642], [3.841, 1.046, 19.388], [2.013, 5.964, 24.688], [2.0, 3.151, 24.631], [5.512, 9.766, 23.16], [0.139, 8.223, 20.67], [9.008, 0.706, 24.69], [3.761, 0.381, 22.87], [5.517, 8.403, 24.64], [7.256, 3.203, 20.494], [5.392, 5.356, 19.011], [5.512, 4.515, 23.172], [5.862, 6.813, 20.275], [3.672, 2.941, 20.579], [9.124, 4.285, 21.013], [1.996, 5.585, 18.533], [5.503, 0.706, 24.688], [8.999, 9.603, 20.975], [6.331, 6.853, 17.716], [7.256, 1.852, 24.272], [5.721, 9.625, 20.959], [9.008, 9.765, 23.163], [3.741, 6.755, 18.416], [9.015, 5.959, 24.694], [3.766, 3.102, 22.683], [3.559, 4.263, 18.981], [3.764, 5.628, 22.88], [1.935, 0.18, 19.464], [6.928, 0.559, 18.982], [3.028, 5.23, 15.673], [2.349, 9.333, 17.869], [8.999, 3.149, 24.648], [7.254, 3.099, 22.687], [2.01, 9.77, 23.156], [5.334, 6.215, 14.619], [0.258, 5.627, 22.879], [0.286, 8.566, 16.974], [1.991, 4.198, 21.028], [0.321, 2.924, 20.508], [8.779, 1.919, 20.253], [7.779, 8.766, 18.695], [0.159, 9.321, 18.984], [8.056, 0.157, 15.601], [7.483, 4.811, 19.142], [0.256, 8.352, 22.679], [7.264, 7.106, 24.271], [9.322, 5.6, 19.28], [7.266, 8.35, 22.682], [5.963, 2.923, 18.707], [9.181, 8.623, 15.553], [4.636, 4.937, 15.365], [1.808, 6.937, 14.793], [10.264, 6.527, 14.131], [5.68, 8.4, 14.238], [4.926, 9.344, 18.427], [1.3, 6.724, 17.04], [5.44, 4.586, 16.898], [7.56, 7.578, 13.455], [9.274, 7.031, 17.794], [8.766, 7.192, 14.571], [5.5, 0.431, 19.832], [3.837, 8.421, 17.62], [9.335, 0.028, 17.136], [4.144, 8.302, 15.967], [0.342, 1.34, 19.091], [0.326, 4.246, 18.838], [7.579, 7.734, 17.17], [5.651, 1.736, 20.961], [9.066, 1.12, 14.19], [5.674, 2.662, 17.001], [5.103, 3.28, 14.709], [3.188, 7.374, 13.209], [0.971, 5.048, 12.095], [4.298, 1.891, 16.903]]}, "structure_after_r2SCAN": {"cell_angstrom": [10.5, 10.5, 30.0], "elements": "O O O O O O Si Si Si O O O Si O Si Si Si Si O O O O O Si O O O Si O O Si O O O Si O O O Si O O Si O O O O O Si Si O Si O O O O O Si O O Si O Si O Si Si Si O O Si O O O O Hf Hf O Hf Hf O O Hf O O O Hf O O O O O O O Hf O Hf O O O O O Hf Hf O O O Hf Hf Hf O Hf O Hf O O O Hf O Hf O O O O O Hf O O O O O Hf O O Hf O Hf O O O Hf O O Hf Hf O O O V Lu O Lu O O O O O V V V O O O O V O O V O O O O", "tags": "11001100000011010001100001110101101101101100000100001011100001010101011112222112122221212122212121222122211211112112121221211112221211111111221211111111111111111111111111", "positions_angstrom": [[6.982, 2.006, 16.199], [3.134, 5.428, 10.666], [2.245, 6.961, 6.091], [9.739, 0.756, 5.304], [0.71, 1.131, 11.178], [6.15, 10.419, 10.817], [4.377, 3.445, 6.872], [8.325, 4.834, 6.652], [2.793, 5.748, 7.019], [3.972, 4.904, 6.24], [1.731, 2.239, 8.942], [9.006, 8.667, 5.632], [4.777, 0.38, 11.639], [4.243, 9.598, 12.536], [6.05, 4.673, 8.88], [8.32, 0.68, 12.708], [5.438, 9.182, 6.708], [8.047, 7.608, 6.429], [8.058, 1.578, 7.075], [2.367, 3.022, 11.297], [3.647, 7.94, 10.589], [2.16, 9.079, 7.841], [0.265, 2.458, 6.881], [9.608, 6.411, 8.663], [4.755, 3.789, 8.432], [7.049, 3.872, 9.919], [7.794, 6.667, 15.732], [0.352, 10.085, 11.362], [3.973, 8.956, 6.033], [8.727, 4.385, 11.989], [6.451, 1.424, 6.953], [7.906, 1.893, 11.66], [3.627, 4.286, 12.974], [10.213, 9.863, 7.511], [10.087, 4.803, 11.216], [10.47, 3.521, 10.296], [1.187, 9.284, 5.434], [5.496, 6.029, 9.618], [4.902, 3.233, 13.087], [9.506, 5.06, 7.765], [9.658, 6.031, 10.235], [2.498, 4.531, 11.811], [5.422, 9.258, 8.351], [1.712, 4.614, 7.491], [3.032, 2.526, 6.758], [6.487, 8.022, 6.302], [5.645, 2.652, 6.24], [3.939, 6.523, 9.818], [9.346, 2.083, 6.215], [3.34, 6.514, 8.332], [2.411, 8.58, 6.306], [6.914, 4.845, 7.499], [7.033, 10.478, 13.485], [8.411, 7.38, 8.038], [0.285, 9.419, 9.914], [9.378, 10.088, 12.042], [1.166, 2.436, 10.415], [0.404, 7.352, 8.435], [8.251, 6.157, 5.716], [1.647, 2.975, 7.513], [6.047, 0.08, 6.149], [3.041, 8.499, 12.027], [5.942, 1.275, 8.485], [7.493, 3.457, 11.445], [10.173, 9.781, 5.89], [5.369, 0.045, 9.357], [8.738, 3.546, 5.731], [3.968, 0.446, 10.183], [0.667, 8.96, 8.455], [6.174, 3.814, 12.312], [1.628, 9.308, 12.022], [4.672, 1.703, 12.564], [1.861, 2.186, 20.705], [1.866, 4.998, 23.015], [8.863, 4.992, 23.021], [0.114, 0.857, 22.723], [0.119, 7.582, 24.116], [7.044, 8.574, 20.445], [5.296, 4.704, 20.77], [7.117, 6.108, 22.736], [8.931, 0.616, 18.97], [7.117, 0.858, 22.73], [5.368, 6.438, 24.547], [0.098, 3.579, 22.532], [3.615, 2.329, 24.116], [1.668, 9.909, 20.858], [1.864, 1.189, 24.533], [6.714, 9.339, 15.969], [5.362, 3.626, 24.5], [0.716, 7.018, 19.739], [1.874, 8.882, 24.479], [3.633, 8.831, 22.528], [0.11, 2.33, 24.115], [8.762, 7.457, 20.532], [3.624, 7.584, 24.116], [1.212, 8.98, 15.276], [8.87, 8.879, 24.493], [3.704, 1.461, 19.243], [1.87, 6.442, 24.539], [1.857, 3.629, 24.482], [5.369, 10.244, 23.012], [-0.006, 8.662, 20.542], [8.866, 1.184, 24.541], [3.618, 0.858, 22.721], [5.374, 8.88, 24.491], [7.132, 3.631, 20.347], [5.291, 5.76, 18.868], [5.368, 4.993, 23.024], [5.765, 7.225, 20.135], [3.559, 3.327, 20.441], [8.985, 4.716, 20.881], [1.891, 5.897, 18.605], [5.36, 1.184, 24.539], [8.866, 10.06, 20.819], [6.194, 7.258, 17.571], [7.113, 2.33, 24.123], [5.568, 10.069, 20.822], [8.865, 10.243, 23.014], [3.619, 7.13, 18.374], [8.872, 6.436, 24.545], [3.623, 3.58, 22.535], [3.49, 4.591, 18.821], [3.621, 6.106, 22.731], [1.813, 0.592, 19.312], [6.82, 0.925, 18.852], [2.988, 5.423, 15.503], [2.235, 9.675, 17.742], [8.856, 3.627, 24.499], [7.111, 3.577, 22.538], [1.867, 10.248, 23.008], [5.281, 6.448, 14.434], [0.115, 6.105, 22.73], [0.235, 8.834, 16.886], [1.874, 4.686, 20.804], [0.164, 3.326, 20.359], [8.661, 2.351, 20.085], [7.654, 9.155, 18.553], [0.053, 9.726, 18.852], [8.028, 0.459, 15.481], [7.364, 5.238, 19.002], [0.113, 8.829, 22.53], [7.121, 7.584, 24.122], [9.199, 6.02, 19.182], [7.123, 8.828, 22.533], [5.954, 3.272, 18.538], [9.095, 8.884, 15.443], [4.595, 5.166, 15.198], [1.66, 7.054, 14.754], [10.142, 6.686, 14.061], [5.656, 8.618, 14.194], [4.803, 9.734, 18.313], [1.205, 6.964, 17.013], [5.355, 4.918, 16.753], [7.51, 7.796, 13.346], [9.164, 7.417, 17.685], [8.676, 7.427, 14.501], [5.371, 0.846, 19.667], [3.734, 8.76, 17.532], [9.291, 0.357, 16.993], [4.093, 8.562, 15.897], [0.22, 1.751, 18.939], [0.175, 4.639, 18.727], [7.481, 8.113, 17.066], [5.514, 2.165, 20.798], [9.065, 1.293, 14.018], [5.669, 2.971, 16.832], [5.169, 3.461, 14.676], [3.021, 7.375, 13.131], [0.965, 5.079, 12.111], [4.339, 2.118, 16.783]]}, "run_times": ["melt and quench of 2 cells with the learned potential PET-MAD, 64 runs (170 atoms): 2,165 to 5,495 s each on 4 vCPUs (AMD EPYC, Intel Xeon).", "r²SCAN relaxation, 128 runs (170 atoms): 115 to 897 s each on 16 vCPUs (AMD EPYC, Intel Xeon).", "HSE06 single point, 4 runs (170 atoms): 672 to 1,406 s each on 16 vCPUs (AMD EPYC, Intel Xeon)."]}